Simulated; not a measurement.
{"formula": "ErIr2Si2", "space_group": "I4/mmm", "property": "relaxed structure and formation energy", "method": {"name": "r²SCAN", "program": "our DFT code", "known_error": "On compounds of trivalent lanthanides with 4f in the core in our tests, it missed measured volumes by 1.5% and five formation enthalpies by 0.1 eV per atom on average. Its competing phases and elements may have used one too. Put on one zero, their energies agreed within 0.13 meV per atom in nine of ten, but about one magnetic run in fifty ended in another state."}, "notes": ["A learned potential took the relaxation's first steps, and DFT finished it. No distortion of lower symmetry was looked for, except any that an order of spins or orbitals brings, so the crystal may be unstable against one.", "The values with spin–orbit coupling rest on a further run, with no atom moved. All the others leave it out. In our tests on six compounds, our DFT code and VASP differed by 0.01 eV per atom on average in the coupling's effect on the formation energy. The coupling's change in the states at the Fermi level is from a coarse mesh of k-points, which in our tests left it up to 0.06 per eV per atom off.", "The hull is built from a list of measured and predicted phases of these elements, in the same method. Most of those were relaxed by a learned potential and then loosely by DFT, which in a few left the potential's cell as it was.", "The states at the Fermi level are averaged over about 0.1 eV.", "The formation energy is relative to hcp Er (taken without spin, though weak 5d moments would lower it by about 20 meV per atom), fcc Ir and diamond Si.", "Er is calculated as trivalent, with its 4f electrons held in the core, so their moment and levels are left out. Its PAW file is pslibrary's, regenerated with an added f projector that was set by agreement with VASP.", "Holding 4f in the core leaves false steps in formation energy from one lanthanide to the next. The energy above the hull mostly cancels these steps. A frozen 4f shell overstates the lanthanides' contraction. In our r²SCAN tests against measured cells, insulators' volumes were typically 2% too large with Pr or Nd and 1 to 2% too small with Dy to Tm, against 0.5% too large with Y, La or Lu.", "Its values with spin–orbit coupling are our DFT code's without it, plus the changes that VASP finds in r²SCAN, since our DFT code can't add it with our PAW files that hold 4f electrons in the core."], "caution": "Some of these results are doubtful; see the notes after them.", "structure": {"cell": {"a": 4.048, "c": 9.86}, "sites": [["Er", "2a", 0, 0, 0], ["Ir", "4d", 0, 0.5, 0.25], ["Si", "4e", 0, 0, 0.3788]], "relaxed_in": "r²SCAN", "before_relaxation": {"source": "a calculated one from the Materials Project", "space_group": "I4/mmm", "cell": {"a": 4.055, "c": 9.857}, "sites": [["Er", "2a", 0, 0, 0], ["Ir", "4d", 0, 0.5, 0.25], ["Si", "4e", 0, 0, 0.3791]]}}, "values": {"formation_energy_eV_per_atom": -1.176, "energy_above_hull_meV_per_atom": 0, "band_gap_eV": 0.0, "states_at_fermi_level_per_eV_per_atom": 0.35, "unenhanced_sommerfeld_coefficient_mJ_per_K2_per_mol_of_atoms": 0.82, "density_g_per_cm3": 12.49, "volume_Å3_per_atom": 16.16, "magnetic_order_without_4f_moments": "none", "formation_energy_with_spin_orbit_eV_per_atom": -1.157, "band_gap_with_spin_orbit_eV": 0.0, "states_at_fermi_level_with_spin_orbit_per_eV_per_atom": 0.36, "dimensions_of_bonding": 3, "is_polar": false, "nearest_neighbours_Å": {"Ir–Si": 2.39, "Er–Si": 3.1}, "neighbours": {"Er": "8 Si at 3.10 Å and 8 Ir at 3.19 Å", "Ir": "4 Si at 2.39 Å, 4 Ir at 2.86 Å and 4 Er at 3.19 Å", "Si": "4 Ir at 2.39 Å, 1 Si at 2.39 Å and 4 Er at 3.10 Å"}, "lowest_mixture_of_other_formulas": [{"formula": "Er4Ir7Si6", "space_group": "Im-3m", "share_of_atoms": 0.378, "formation_energy_eV_per_atom": -1.142, "structure_is_by_analogy": true}, {"formula": "Er2Ir3Si5", "space_group": "Ibam", "share_of_atoms": 0.333, "formation_energy_eV_per_atom": -1.043, "structure_is_by_analogy": true}, {"formula": "Er4Ir13Si9", "space_group": "Pmmn", "share_of_atoms": 0.289, "formation_energy_eV_per_atom": -1.074, "structure_is_from": "the Materials Project"}], "energy_above_that_mixture_meV_per_atom": -86}, "measured": ["The measured magnetic order is antiferromagnetic, at low temperature (quoted by Vališka et al., arXiv:1205.6667, 2012). The calculation holds the 4f electrons of Er in the core, and so leaves out their moments.", "The measured Néel temperature is 10 K (quoted by Vališka et al., arXiv:1205.6667, 2012). The calculation holds the 4f electrons of Er in the core, and so leaves out their moments.", "The measured direction of the moments of its Er atoms is in the basal plane, by neutron diffraction (quoted by Kliemt et al., arXiv:1807.03657, 2018). The calculation holds the 4f electrons of Er in the core, and so leaves out their moments.", "A real order can be non-collinear, or repeat over a longer distance than any of the few arrangements that are calculated."], "notes_on_the_results": {"notes": ["Learned potentials relaxed some other structures of this formula and put them higher, and DFT didn't calculate them, so one may still be lower. The nearest is in space group P4/nmm, and is estimated to lie about 30 meV per atom higher.", "The relaxed crystal is itself among the listed phases, one from the Materials Project, and the Materials Project or the COD lists a sample in its space group.", "No lower state came from starting with parallel or opposed spins."]}, "run_times": {"relaxation_and_ground_state": ["The learned potential PET-OMat, first guess at the structure, which DFT may not use (5 atoms): 10 s on 4 vCPUs (AMD EPYC).", "Our DFT code, r²SCAN single point, 11 runs: from 5 s (5 atoms, 512 k-points, light settings) to 15 s (10 atoms, 216 k-points, spin-polarised, light settings) on 4 vCPUs (AMD EPYC), summing to 89 s.", "Our DFT code, r²SCAN single point (10 atoms, 256 k-points, spin-polarised, light settings): 9 s on 16 vCPUs (AMD EPYC).", "Our DFT code, r²SCAN relaxation (5 atoms, 512 k-points, 6 steps): 11 s on 4 vCPUs (AMD EPYC).", "Our DFT code, r²SCAN single point with band energies (5 atoms, 576 k-points, bands at 284 k-points): 12 s on 4 vCPUs (AMD EPYC)."]}}